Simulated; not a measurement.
{"reaction": "Cr(CO)5(NH3) → Cr(CO)5 + NH3", "what": "Loss of NH3 from amminepentacarbonylchromium as a neutral molecule, in the gas", "ligands": {"CO": "carbonyl", "NH3": "ammine"}, "about": "Each species is calculated as one uncharged molecule in vacuum, in its lowest form found, whatever its form in a real solid, liquid or vapour. Molecules are chosen to fill series, and some have never been made.", "series": ["Loss of NH3 from M(CO)5(NH3) as a neutral molecule, in the gas", "Loss of L from Cr(CO)5L as a neutral molecule, in the gas"], "method": {"program": "The DFT code, in Gaussian basis sets, with all electrons and scalar relativity (X2C).", "structures": "Shapes, conformers and spins were searched with the learned potential OrbMol-v2. The lowest few of each spin were then relaxed in PBE0-D3(BJ), which also gave the harmonic vibrations. That used x2c-TZVPPall on C and H, and the energies' basis on other atoms.", "energies": "Single points on those structures, each with a search for lower electronic states, in x2c-TZVPPall (quadruple zeta from K on) with added diffuse functions, and with no counterpoise correction. Open shells are unrestricted, and so is a singlet where that lowers it. Each species has the spin that is lowest in ωB97M-V, which is the main method. ωB97M(2) is a double hybrid. Its second-order term can fail badly for a partly filled d shell, above all in the first row.", "CCSD(T)": "On restricted Hartree–Fock orbitals, in x2c-TZVPPall, plus MP2's change on going to x2c-QZVPPall with added diffuse functions. Hf to Hg instead have cc-pwCVTZ-PP and cc-pwCVQZ-PP, with core potentials. The valence is correlated, with any shells just under it, and the rest is frozen. It isn't extrapolated to a complete basis.", "thermal_terms": "An ideal gas at 1 bar, of rigid rotors with PBE0-D3(BJ)'s unscaled harmonic vibrations. The entropy of modes under about 100 cm⁻¹ is damped by Grimme's formula. Only one conformer counts, so entropies and free energies of floppy molecules are rough. All the methods share these terms, and the spin–orbit shift.", "charges_and_bond_orders": "Intrinsic charges and spin populations come from the DFT code's own form of intrinsic atomic orbitals, and bond orders are Wiberg–Mayer indices in similar orbitals.", "spin_orbit_coupling": "Only degenerate radicals' first-order lowering is counted, from their PBE0 orbitals, or for a free atom from the DFT code's built-in PBE atom."}, "check_against_measurements": "On 25 measured binding enthalpies of neutral ligands (mostly CO on transition metals, and amines and ethers on group 13), ωB97M-V is off by a mean of 13 kJ/mol (12%), and misses the marks that were set beforehand. Its changes between like molecules are 52% off, and 23 of the 27 clear ones have the right sign. The other methods' mean errors are PBE0-D3(BJ) 14% (a miss), r²SCAN-D4 17% (a miss), ωB97M(2) 27% (a miss), CCSD(T) 9.9% on 18. CCSD(T)'s leaves out 2 cases with a free Cu atom or opposed spins, withheld by a rule made after this check showed that such values can be far off.", "check_of_the_search": "Of 139 random reactions that were searched again, with 2.5 times the effort and other random starts, 0 of 263 species and 2 of 32 saddles came out over 4 kJ/mol lower. The largest fall in a barrier was 41 kJ/mol (13%). The reaction enthalpies moved by a mean of 0.1 kJ/mol (0.04%). That leaves out 1 whose repeat hadn't ended.", "doubts": ["Some of these results are doubtful; see the notes after them."], "products_less_reactants": {"enthalpy_at_298_K_kJ_per_mol": {"ωB97M-V": 112.0, "PBE0-D3(BJ)": 120.7, "r²SCAN-D4": 124.5, "ωB97M(2)": 133.0, "CCSD(T)": 125.6}, "agreement": "The 5 values agree on its sign. They span 21 kJ/mol, or 19% of ωB97M-V's.", "its_parts_kJ_per_mol": {"ωB97M-V electronic energy": 122.3, "spin–orbit shift": 0.0, "PBE0-D3(BJ) zero-point energy": -13.1, "heating to 298 K": 2.7}, "PBE0-D3(BJ)_entropy_at_298_K_J_per_mol_K": 137, "ωB97M-V_Gibbs_energy_at_1_bar_kJ_per_mol": {"298 K": 71, "500 K": 42, "700 K": 13}, "D3(BJ)_dispersion's_part_of_PBE0's_value_kJ_per_mol": 12.4}, "the_broken_bond_in_PBE0-D3(BJ)": {"ligand": "NH3", "distances_Å": {"Cr–N": 2.197}, "bond_order": 0.29, "relaxed_force_constant_N_per_m": 106, "ligand's_intrinsic_charge_e": 0.2, "ligand's_Bader_charge_e": 0.12, "electronic_energy_to_part_the_unrelaxed_fragments_kJ_per_mol": 132, "their_relaxation_afterwards_kJ_per_mol": {"the rest": -1, "the ligand": 0}}, "ceilings_on_the_rate": {"method": "A rough ceiling, as no path was searched: the equilibrium constant, times the rate at which the two products would rejoin if every collision of hard spheres 5 Å across did so, and at most kT/h. A barrier to rejoining, a change of spin or the need to line up makes the real rate lower, perhaps by powers of ten. It's the forward rate alone, in the high-pressure limit, so a small molecule at a reactor's pressure can be far slower, and a surface far faster. The rates aren't checked against measurements, and an error of 10 kJ/mol changes one 8-fold at 300 °C. The methods share their entropies, whose error can be tenfold too, and isn't in the spread.", "200 °C": {"log10_of_the_rate_per_s": {"ωB97M-V": 4.9, "PBE0-D3(BJ)": 4.0, "r²SCAN-D4": 3.5, "ωB97M(2)": 2.6, "CCSD(T)": 3.4}, "spread_across_methods_in_powers_of_ten": 2.3, "in_ωB97M-V": {"set_by": "the products' parting", "ΔH_kJ_per_mol": 111, "log10_of_the_prefactor_of_exp(−ΔH/RT)_per_s": 17.2}}, "300 °C": {"log10_of_the_rate_per_s": {"ωB97M-V": 7.1, "PBE0-D3(BJ)": 6.3, "r²SCAN-D4": 5.9, "ωB97M(2)": 5.2, "CCSD(T)": 5.8}, "spread_across_methods_in_powers_of_ten": 1.9, "in_ωB97M-V": {"set_by": "the products' parting", "ΔH_kJ_per_mol": 110, "log10_of_the_prefactor_of_exp(−ΔH/RT)_per_s": 17.1}}, "400 °C": {"log10_of_the_rate_per_s": {"ωB97M-V": 8.6, "PBE0-D3(BJ)": 7.9, "r²SCAN-D4": 7.6, "ωB97M(2)": 6.9, "CCSD(T)": 7.5}, "spread_across_methods_in_powers_of_ten": 1.6, "in_ωB97M-V": {"set_by": "the products' parting", "ΔH_kJ_per_mol": 109, "log10_of_the_prefactor_of_exp(−ΔH/RT)_per_s": 17.0}}}, "species": [{"species": "Cr(CO)5(NH3)", "name": "amminepentacarbonylchromium", "formula": "C5H3CrNO5", "spin": "singlet", "spins_tried": ["singlet", "triplet", "quintet"], "starts_relaxed": {"by the learned potential": 26, "by DFT, until clearly higher": 3}, "in_PBE0-D3(BJ)": {"bonds_to_the_centre": [{"ligand": "CO", "count": 4, "distances_Å": {"Cr–C": 1.884}, "bond_order": 0.81, "relaxed_force_constant_N_per_m": 235, "ligand's_intrinsic_charge_e": -0.11}, {"ligand": "CO", "count": 1, "distances_Å": {"Cr–C": 1.833}, "bond_order": 0.97, "relaxed_force_constant_N_per_m": 305, "ligand's_intrinsic_charge_e": -0.12}, {"ligand": "NH3", "count": 1, "distances_Å": {"Cr–N": 2.197}, "bond_order": 0.29, "relaxed_force_constant_N_per_m": 106, "ligand's_intrinsic_charge_e": 0.2}], "angles_degrees": {"C–Cr–C": [89, 90, 177, 178], "C–Cr–N": [91, 92, 179]}, "centre's_charge_e": {"intrinsic": 0.35, "Bader": 1.18}, "dipole_moment_D": 5.87, "highest_filled_level_eV": -6.4, "orbital_gap_eV": 4.56, "zero_point_energy_kJ_per_mol": 216.2, "entropy_at_298_K_J_per_mol_K": 486, "strongest_harmonic_infrared_bands_[cm⁻¹,km/mol]": [[478, 92], [710, 284], [1230, 122], [2046, 880], [2055, 4335]], "atoms_Å": "Cr 0.000 0.000 0.000; C -1.670 -0.501 0.714; O -2.707 -0.786 1.100; C -0.873 0.666 -1.467; O -1.420 1.085 -2.384; C 0.115 -1.664 -0.874; O 0.160 -2.652 -1.446; C 1.632 0.517 -0.789; O 2.591 0.848 -1.312; C -0.154 1.696 0.810; O -0.275 2.741 1.252; N 1.045 -0.777 1.770; H 1.293 -1.753 1.674; H 1.902 -0.270 1.951; H 0.476 -0.698 2.604"}}, {"species": "Cr(CO)5", "name": "pentacarbonylchromium", "formula": "C5CrO5", "spin": "singlet", "spins_tried": ["singlet", "triplet", "quintet"], "starts_relaxed": {"by the learned potential": 40, "by DFT, until clearly higher": 3}, "in_PBE0-D3(BJ)": {"bonds_to_the_centre": [{"ligand": "CO", "count": 4, "distances_Å": {"Cr–C": 1.893}, "bond_order": 0.79, "relaxed_force_constant_N_per_m": 225, "ligand's_intrinsic_charge_e": -0.07}, {"ligand": "CO", "count": 1, "distances_Å": {"Cr–C": 1.82}, "bond_order": 1.06, "relaxed_force_constant_N_per_m": 303, "ligand's_intrinsic_charge_e": -0.09}], "angles_degrees": {"C–Cr–C": [90, 179]}, "centre's_charge_e": {"intrinsic": 0.38, "Bader": 1.15}, "dipole_moment_D": 2.3, "highest_filled_level_eV": -7.08, "orbital_gap_eV": 3.7, "zero_point_energy_kJ_per_mol": 112.5, "entropy_at_298_K_J_per_mol_K": 430, "strongest_harmonic_infrared_bands_[cm⁻¹,km/mol]": [[463, 109], [682, 174], [701, 89], [2059, 860], [2081, 4323]], "atoms_Å": "Cr 0.000 0.000 0.000; C 1.654 0.601 -0.699; O 2.616 0.977 -1.177; C -0.803 0.420 -1.579; O -1.307 0.685 -2.572; C -1.668 -0.594 0.671; O -2.698 -0.934 1.015; C -0.367 1.746 0.633; O -0.617 2.809 0.955; C 0.353 -1.739 -0.661; O 0.535 -2.766 -1.116"}}, {"species": "NH3", "name": "ammonia", "formula": "H3N", "smiles": "N", "spin": "singlet"}], "notes_on_the_results": {"doubts": ["The DFT code warned of Cr(CO)5(NH3) in CCSD(T) (failed full ci check), so that method's value is less sure."]}, "run_times": ["search over shapes, conformers and spins, with the learned potential OrbMol-v2, 3 runs (4 to 15 atoms): 11 to 100 s each on 4 vCPUs (AMD EPYC, Intel Xeon).", "PBE0-D3(BJ) relaxations and vibrations, in the DFT code, 2 runs (11 to 15 atoms): 739 to 905 s each on 8 vCPUs (AMD EPYC).", "single points in four functionals, with PBE0's charges and bond orders, in the DFT code, 2 runs (11 to 15 atoms): 226 to 358 s each on 8 vCPUs (AMD EPYC).", "PBE0-D3(BJ) relaxations and vibrations, in the DFT code (4 atoms): 7 s on 4 vCPUs (AMD EPYC).", "single points in four functionals, with PBE0's charges and bond orders, in the DFT code (4 atoms): 15 s on 4 vCPUs (AMD EPYC).", "CCSD(T) in a triple-zeta basis, and MP2 in a quadruple-zeta one, in the DFT code, 2 runs (11 to 15 atoms): 528 to 1,308 s each on 16 vCPUs (AMD EPYC).", "CCSD(T) in a triple-zeta basis, and MP2 in a quadruple-zeta one, in the DFT code (4 atoms): 3 s on 4 vCPUs (AMD EPYC).", "PBE0-D3(BJ) single points of the two unrelaxed fragments, in the DFT code (11 atoms): 40 s on 4 vCPUs (AMD EPYC)."]}